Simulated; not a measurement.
{"formula": "MnS2", "space_group": "Pnnm", "property": "vacancy", "of": {"defect": "Mn vacancy", "charge": 0}, "method": {"name": "r²SCAN supercell, relaxed in a fixed cell", "program": "dft", "known_error": "In 25 pure metals the vacancy's energy was 0.3 eV from the measured one on average and up to 1.1 eV off; no alloy or metallic compound was checked, and of magnetic compounds only two oxides, whose O vacancies were 0.3 and 0.9 eV too high."}, "notes": ["It is in a ferromagnetic supercell of 48 atoms that repeats every 10.1 Å.", "In the compound the chemical potential of Mn is at most its element's, and wherever it is lower, the vacancy costs less by as much.", "The remaining notes are on the crystal's structure and ground state.", "Without a U, r²SCAN can turn an insulating sulfide or selenide with moments into a metal, as r²SCAN did GaV₄S₈ in our tests, though most such metals had no gap in HSE06 either.", "r²SCAN can give a metal moments that are too large, or that the real one lacks, and can choose the wrong order.", "r²SCAN's large moments on Mn made several metals' volumes over 5% too large in our tests."], "structure": {"cell": {"a": 5.058, "b": 5.938, "c": 3.481}, "sites": [["Mn", "2a", 0, 0, 0], ["S", "4g", 0.2229, 0.3685, 0]], "relaxed_in": "r²SCAN", "starting_structure": "a calculated one from the Materials Project"}, "values": {"formation_energy_with_its_atom_put_in_its_element_eV": 3.01, "the_same_with_no_atom_moved_eV": 4.05, "element_as": "antiferromagnetic δ-Mn (space group Im-3m, lower in r²SCAN than its usual form)", "change_of_net_moment_muB": -1.2}, "ground_state": {"method": "r²SCAN", "program": "dft", "energy_above_hull_meV_per_atom": 160, "magnetic_order": "ferromagnetic"}, "notes_on_the_results": {"notes": ["Relaxing moves the nearest atoms: 6 S by 0.02 to 0.13 Å outwards. The distances that shorten by 0.4 Å or more, to under 3.6 Å, are 3 S–S from 2.74 to 2.06 Å.", "A learned potential (PET-OMat) gave DFT its first guess. It also pushed the atoms around this vacancy to look for other minima, and the lowest that it reached in that way led DFT to the form that counts. Such a search can miss a still lower one. Also relaxed: the same site from its first guess, 0.76 eV higher (its largest move is Mn's 0.09 Å). That comparison is only on the relaxation's coarser k-points.", "The remaining notes are on the crystal's structure and ground state.", "The crystal lies 160 meV per atom above another structure of this formula, one built by analogy with a form of VS₂, in space group P-3m1."]}, "run_times": {"this_property": ["The learned potential PET-OMat, relaxations of a supercell with a vacancy (47 atoms, 1 defect position): 30 s on 16 vCPUs (AMD EPYC).", "r²SCAN relaxation in a fixed cell, 3 runs (3×3×3 k-mesh, spin-polarised): from 48 s (48 atoms, 5 steps) to 2.2 min (47 atoms, 9 steps) on 16 vCPUs, summing to 3.8 min.", "r²SCAN single point, 3 runs (spin-polarised): from 15 s (6 atoms, 1,536 k-points) to 3.6 min (47 atoms, 192 k-points) on 16 vCPUs (Intel Xeon), summing to 5.1 min.", "r²SCAN single point (6 atoms, 216 k-points, spin-polarised): 7 s on 4 vCPUs (Intel Xeon).", "Together these used 2.5 vCPU-hours.", "Its runs, timed or not, include those on the perfect crystal, but not any shared ones behind its element's energy."]}}